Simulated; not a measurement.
{"formula": "Ag(BF4)2", "space_group": "C2/m", "property": "lattice thermal conductivity", "of": {"temperature_K": 300}, "method": {"name": "harmonic phonons by finite displacements in r²SCAN+rVV10", "program": "Our DFT code for the forces and phonopy 4.13 for the interpolation, with our own scripts for the force constants and sums", "known_error": "In our tests of r²SCAN, 11 of 136 crystals with a measured structure had an imaginary mode, and in 7 crystals whose lowest mode was at 20i to 73i cm⁻¹, VASP's lay within 9 cm⁻¹ of it."}, "notes": ["Wavevectors q are in the reciprocal axes of the conventional cell.", "The remaining notes are on the crystal's structure and ground state.", "Without a U, the gap in r²SCAN+rVV10 of a compound with moments on an open d shell can be several times too narrow.", "r²SCAN+rVV10 can choose the wrong magnetic order, or give one to a crystal that really has none."], "caution": "Some of these results are doubtful; see the notes after them.", "structure": {"cell": {"a": 8.706, "b": 5.93, "c": 4.756, "beta": 92.8}, "sites": [["Ag", "2a", 0, 0, 0], ["B", "4i", 0.3182, 0, 0.671], ["F", "4i", 0.1465, 0, 0.67], ["F", "4i", 0.3519, 0, 0.3964], ["F", "8j", 0.1334, 0.3076, 0.1838]], "relaxed_in": "r²SCAN+rVV10", "starting_structure": "a calculated one from the Alexandria database"}, "values": {"conductivity_W_per_m_K": null}, "ground_state": {"method": "r²SCAN+rVV10", "program": "our DFT code", "energy_above_hull_meV_per_atom": 11, "magnetic_order": "ferromagnetic", "kind_of_order_is_decided_in_this_method": false}, "notes_on_the_results": {"notes": ["No conductivity was calculated, since the Boltzmann equation needs every phonon to be real.", "There are imaginary modes at 1 of the 6 wavevectors that were calculated. The lowest calculated mode is 34i cm⁻¹ at q = (1, 0, 1/2). It has 100% of its kinetic energy on F. F moves furthest. So the crystal would distort at 0 K, unless zero-point motion prevents it. Heat can make such a structure stable, which harmonic phonons can't show.", "The remaining notes are on the crystal's structure and ground state.", "The crystal's relaxation moved far from the starting structure.", "The magnetic order is undecided, since the lowest states are too close to rank with confidence.", "The gap depends on the order: in r²SCAN+rVV10 and on the same k-points, another state, with opposed spins and no net moment, has a gap that is 0.16 eV wider."]}, "run_times": {"this_property": ["Our DFT code, r²SCAN+rVV10 single point, 92 runs (spin-polarised): from 10 s (11 atoms, 240 k-points) to 33 s (22 atoms, 120 k-points) on 16 vCPUs, summing to 32 min.", "Our DFT code, PBEsol+U single point, 4 runs (11 atoms, spin-polarised): from 7 s (36 k-points, light settings) to 11 s (80 k-points) on 4 vCPUs, summing to 37 s.", "Our DFT code, PBEsol+U search for the lowest filling of the orbitals, 2 runs (11 atoms, spin-polarised, light settings): 5 s (3×3×3 k-mesh) and 5 s (18 k-points) on 4 vCPUs.", "Our DFT code, PBEsol+U relaxation, 2 runs (11 atoms, spin-polarised): 10 s (60 k-points, 2 steps) and 36 s (80 k-points, 15 steps) on 4 vCPUs (AMD EPYC).", "Our DFT code, PBEsol+U relaxation (11 atoms, 245 k-points, spin-polarised, 2 steps): 10 s on 16 vCPUs (AMD EPYC).", "Our DFT code, PBEsol+U single point with band energies (11 atoms, 245 k-points, bands at 115 k-points, spin-polarised): 11 s on 16 vCPUs (AMD EPYC).", "Our DFT code, PBEsol+U single point with band energies (11 atoms, 245 k-points, bands at 16 k-points, spin-polarised): 16 s on 4 vCPUs (AMD EPYC).", "Our DFT code, PBEsol+U DFPT permittivity and Born charges with their ground state (11 atoms, 144 k-points, further k-points of its own for the field's response, spin-polarised): 74 s on 16 vCPUs (AMD EPYC).", "phonopy, phonon spectrum and thermal properties from given force constants (11 atoms): 9 s on 4 vCPUs (Intel Xeon).", "phonopy, phonon density of states from given force constants (11 atoms): 4 s on 4 vCPUs (Intel Xeon).", "Together these used 9.0 vCPU-hours."]}}